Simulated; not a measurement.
{"formula": "Co2FeSn", "space_group": "Fm-3m", "property": "magnetocrystalline anisotropy and orbital moments", "method": {"name": "r²SCAN with spin–orbit coupling, by second variation with a local stand-in for r²SCAN's exchange–correlation kernel in the spins' response", "program": "dft", "known_error": "We haven't tested its orbital moments against measurements."}, "notes": ["Orbital moments are means over a site's atoms, within atomic spheres, in second variation, and positive where parallel to the atom's spin.", "The finest k-mesh has 729 points, with 42 empty bands and a smearing of 0.1 eV.", "The remaining notes are on the crystal's structure and ground state.", "r²SCAN puts the magnetic metals Cr, Fe and Co too low in energy beside many of their compounds, so one that has been made can seem unstable, most of all where that element is among its competing phases. r²SCAN puts grey tin, the reference for Sn, about 0.1 eV per atom too far below white tin, the metal (against the real difference in Mehl et al., arXiv:2010.07168). So a metal's formation energy can be about 0.1 eV too high for each Sn atom, as our fit to measured intermetallics also finds, with a wide scatter. That changes its energy above the hull only where elemental Sn is a competing phase.", "r²SCAN can give a metal moments that are too large, or that the real one lacks, and can choose the wrong order."], "values": {"anisotropy_constant_MJ_per_m3": null, "spin_magnetisation_T": 1.32, "orbital_moments_μB": {"spins along a": {"Co": 0.048, "Fe": 0.046}}}, "measured": ["Measured on Co2FeSn (Fm-3m): saturation moment per atom 1.295 μB (film, 5 K, magnetometry)."], "structure": {"cell": {"a": 5.961}, "sites": [["Co", "8c", 0.25, 0.25, 0.25], ["Fe", "4a", 0, 0, 0], ["Sn", "4b", 0.5, 0.5, 0.5]], "relaxed_in": "r²SCAN", "starting_structure": "a calculated one from the Alexandria database"}, "ground_state": {"method": "r²SCAN", "program": "dft", "energy_above_hull_meV_per_atom": 59, "magnetic_order": "ferromagnetic"}, "notes_on_the_results": {"notes": ["Spin–orbit coupling is added to the collinear state by second variation. In r²SCAN the spin moments within atomic spheres are Co 1.55, Fe 3.19 μB.", "The crystal and its order are cubic, so to second order in the coupling no direction is favoured. The fourth-order constant that is left isn't calculated. In a metal it is usually some hundredths of a MJ/m³, but can be much more where an atom has a large orbital moment."]}, "run_times": {"this_property": ["r²SCAN single point with force-theorem magnetic anisotropy (4 atoms, 9×9×9 k-mesh, spin-polarised): 19 s on 4 vCPUs (AMD EPYC)."]}}